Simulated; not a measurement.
{"formula": "Bi2MgO4", "space_group": "P4_2/mbc", "property": "spin–orbit splittings at the band edges", "method": {"name": "r²SCAN with spin–orbit coupling", "program": "dft", "known_error": "In our tests on 11 semiconductors with no atom heavier than tellurium, r²SCAN's split-off energies were typically 5% under the measured ones (in Carrier and Wei, arXiv:cond-mat/0403409), while its gaps are usually too narrow, and its spin splittings have had only one test against measurement (Sakano et al., arXiv:1205.3005)."}, "notes": ["The bands, and so the gap, were made self-consistent with spin–orbit coupling, with no atom moved.", "The crystal has an inversion, which with time reversal keeps every level twofold, so no band's spins are split.", "The remaining notes are on the crystal's structure and ground state.", "With spin–orbit coupling a gap in r²SCAN is usually too narrow, so it needn't be nearer the real one than the gap without."], "caution": "The crystal's structure or ground state is in some doubt; see the notes after the results.", "values": {"r²SCAN_gap_without_the_coupling_eV": 2.79, "r²SCAN_gap_with_the_coupling_eV": 2.66, "valence_top_at": "Γ", "conduction_bottom_at": "Γ", "valence_spin_splitting_meV": 0, "valence_spin_splitting_coefficient_α_eV_Å": 0, "conduction_spin_splitting_meV": 0, "conduction_spin_splitting_coefficient_α_eV_Å": 0}, "structure": {"cell": {"a": 8.553, "c": 6.183}, "sites": [["Bi", "8h", 0.1612, 0.1697, 0], ["Mg", "4d", 0, 0.5, 0.25], ["O", "8g", 0.173, 0.673, 0.25], ["O", "8h", 0.1392, 0.4085, 0]], "relaxed_in": "r²SCAN", "starting_structure": "a guess, made by putting other elements into another crystal's structure, and relaxing or resizing it with learned potentials"}, "ground_state": {"method": "r²SCAN", "program": "dft", "energy_above_hull_meV_per_atom": 10, "magnetic_order": "none"}, "notes_on_the_results": {"notes": ["Without the coupling, neither edge is a threefold level that lies clear of the other bands, so no split-off energy is given.", "The remaining notes are on the crystal's structure and ground state.", "Learned potentials relaxed some other structures of this formula and put them higher, and DFT didn't calculate them, so one may still be lower.", "Without spin–orbit coupling, a wide gap in r²SCAN of an oxide of Bi is typically within about 10% of the measured edge of absorption."]}, "run_times": {"this_property": ["r²SCAN+SOC single point with band energies (28 atoms, 24 k-points, with a search for the band edges over many further k-points): 29 s on 16 vCPUs (AMD EPYC)."]}}